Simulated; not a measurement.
{"formula": "Ag2GeTe2Se", "space_group": "Cmc2_1", "property": "phonon spectrum", "method": {"name": "harmonic phonons by finite displacements in r²SCAN+rVV10", "program": "The DFT code for the forces and phonopy 4.13 for the interpolation, with our own scripts for the force constants and sums", "known_error": "In our tests of r²SCAN on insulators without moments, the highest optical frequency at Γ, without any longitudinal shift, was typically 1.3% from the measured one (91 crystals) and the entropy at 298 K 1.2% (62), with nine in ten within about 6 and 4%, but one soft polar mode was 30% too low."}, "notes": ["The force constants are from frozen waves at 6 distinct wavevectors, on a superlattice that is at least 14 Å across. The softest waves were calculated again with more k-points.", "The band gap in r²SCAN+rVV10 is too small for Born charges, so the LO–TO splitting is left out near Γ, and the top of each band of modes may be too low. So may the highest frequency, and any gap between the bands may be too wide or not be real.", "The sums over the modes are given whether or not the crystal survives to each temperature, and leave out anharmonicity and thermal expansion.", "An instability between the calculated wavevectors could be missed, as could a weak one to a uniform strain.", "The Debye temperature is that of a Debye spectrum with the same mean frequency, and can lie far from the usual one, which rests on the sound waves.", "The dispersion's lines are in the reciprocal axes of the conventional cell, and run from Γ up to the wave that doubles the primitive cell. A point with * is interpolated, which is least sure for the lowest branches, and can make a real mode imaginary. Without the LO–TO splitting, its longitudinal modes may be too low at ζ = 0, and any interpolated point is less sure.", "Wavevectors q are in the reciprocal axes of the conventional cell.", "The values leave out spin–orbit coupling.", "The remaining notes are on the crystal's structure and ground state.", "r²SCAN+rVV10 puts Cu's and Ag's filled d levels too high, so such a compound's gap is typically 0.6 to 1.1 eV too narrow, and can close."], "caution": "Some of these results are doubtful; see the notes after them.", "values": {"has_imaginary_modes": null, "highest_frequency_cm-1": 252, "optical_frequencies_at_gamma_cm-1": [19, 25, 28, 29, 42, 42, 51, 54, 56, 76, 89, 96, 101, 113, 114, 115, 129, 132, 134, 134, 139, 140, 143, 150, 150, 158, 158, 194, 195, 226, 239, 242, 244], "frequencies_at_zone_boundary_cm-1": {"q = (1/2, 1/2, 0)": [9, 19, 25, 25, 26, 32, 37, 40, 46, 47, 63, 73, 76, 77, 92, 97, 105, 123, 125, 126, 132, 133, 134, 135, 139, 143, 149, 150, 157, 158, 193, 195, 228, 242, 247, 251], "q = (0, 0, 1/2)": [16, 16, 22, 22, 23, 23, 37, 37, 52, 52, 53, 53, 86, 86, 95, 95, 117, 117, 119, 119, 133, 133, 134, 134, 141, 141, 149, 149, 162, 162, 203, 203, 237, 237, 244, 244], "q = (1/2, 1/2, 1/2)": [19, 19, 23, 23, 30, 30, 43, 43, 46, 46, 58, 58, 92, 92, 96, 96, 107, 107, 127, 127, 133, 133, 136, 136, 138, 138, 146, 146, 163, 163, 199, 199, 238, 238, 248, 248], "q = (1, 0, 1/2)": [22, 22, 24, 24, 35, 35, 39, 39, 47, 47, 58, 58, 89, 89, 94, 94, 114, 114, 124, 124, 132, 132, 134, 134, 139, 139, 148, 148, 162, 162, 199, 199, 237, 237, 249, 249], "q = (1, 0, 0)": [22, 24, 27, 28, 30, 31, 37, 38, 42, 56, 62, 69, 73, 76, 90, 100, 115, 119, 125, 126, 132, 132, 134, 136, 138, 139, 148, 153, 157, 158, 190, 195, 228, 244, 244, 251]}, "dispersion_cm-1": {"(ζ, 0, 0)": {"ζ = 0": [0, 0, 0, 19, 25, 28, 29, 42, 43, 51, 54, 56, 76, 89, 96, 101, 113, 114, 115, 129, 132, 134, 134, 139, 140, 143, 150, 150, 158, 158, 194, 195, 226, 239, 242, 244], "ζ = 1/2*": [17, 17, 25, 26, 29, 34, 35, 35, 44, 48, 55, 57, 76, 86, 94, 100, 112, 117, 121, 130, 130, 133, 135, 137, 140, 140, 149, 151, 158, 158, 192, 195, 227, 241, 245, 246], "ζ = 1": [22, 24, 27, 28, 30, 31, 37, 38, 42, 56, 62, 69, 73, 76, 90, 100, 115, 119, 125, 126, 132, 132, 134, 136, 138, 139, 148, 153, 157, 158, 190, 195, 228, 244, 244, 251]}, "(0, ζ, 0)": {"ζ = 0": [0, 0, 0, 19, 25, 28, 29, 42, 43, 51, 54, 56, 76, 89, 96, 101, 113, 114, 115, 129, 132, 134, 134, 139, 140, 143, 150, 150, 158, 158, 194, 195, 226, 239, 242, 244], "ζ = 1/2*": [15, 20, 21, 24, 28, 32, 34, 40, 46, 48, 62, 71, 76, 85, 91, 95, 105, 123, 125, 126, 130, 132, 134, 137, 140, 143, 148, 151, 157, 158, 193, 195, 228, 243, 246, 252], "ζ = 1": [22, 24, 27, 28, 30, 31, 37, 38, 42, 56, 62, 69, 73, 76, 90, 100, 115, 119, 125, 126, 132, 132, 134, 136, 138, 139, 148, 153, 157, 158, 190, 195, 228, 244, 244, 251]}, "(0, 0, ζ)": {"ζ = 0": [0, 0, 0, 19, 25, 28, 29, 42, 43, 51, 54, 56, 76, 89, 96, 101, 113, 114, 115, 129, 132, 134, 134, 139, 140, 143, 150, 150, 158, 158, 194, 195, 226, 239, 242, 244], "ζ = 1/4*": [14, 15, 18, 24, 24, 27, 34, 41, 47, 50, 53, 54, 71, 92, 96, 100, 115, 116, 117, 122, 132, 133, 134, 138, 140, 141, 150, 150, 160, 162, 198, 199, 230, 239, 243, 244], "ζ = 1/2": [16, 16, 22, 22, 23, 23, 37, 37, 52, 52, 53, 53, 86, 86, 95, 95, 117, 117, 119, 119, 133, 133, 134, 134, 141, 141, 149, 149, 162, 162, 203, 203, 237, 237, 244, 244]}}, "density_of_states": {"bin_width_cm-1": 20, "percent_of_modes": [3, 17, 11, 4, 9, 6, 20, 10, 3, 5, 1, 4, 7]}, "mean_frequency_cm-1": 113, "mean_frequency_by_element_cm-1": {"Ag": 77, "Ge": 173, "Te": 107, "Se": 137}, "debye_temperature_of_the_mean_frequency_K": 216, "widest_gap_cm-1": 27, "branch_groups": [{"branches": 30, "range_cm-1": [0, 163], "kinetic_energy_percent": {"Ag": 40, "Te": 37, "Se": 16}}, {"branches": 2, "range_cm-1": [190, 203], "kinetic_energy_percent": {"Ge": 53, "Se": 34, "Te": 13}}, {"branches": 4, "range_cm-1": [226, 252], "kinetic_energy_percent": {"Ge": 68, "Te": 18, "Se": 13}}], "zero_point_energy_meV_per_atom": 21.0, "vibrational_free_energy_meV_per_atom": {"50 K": 19, "100 K": 10, "200 K": -22, "298 K": -64, "600 K": -240, "1000 K": -533}, "vibrational_entropy_J_per_K_mol_atoms": {"50 K": 10.9, "100 K": 22.1, "200 K": 37.1, "298 K": 46.6, "600 K": 63.8, "1000 K": 76.4}, "isochoric_heat_capacity_J_per_K_mol_atoms": {"50 K": 12.6, "100 K": 19.5, "200 K": 23.2, "298 K": 24.1, "600 K": 24.7, "1000 K": 24.9}, "isochoric_specific_heat_at_298_K_J_per_g_K": 0.233, "mean_on_site_force_constant_N_per_m": {"Ag": 51, "Ge": 155, "Te": 112, "Se": 103}, "rms_displacement_along_one_axis_at_298_K_Å": null, "rms_displacement_along_one_axis_at_0_K_Å": null, "rms_displacement_by_axis_at_298_K_Å": null}, "structure": {"cell": {"a": 13.163, "b": 7.478, "c": 7.023}, "sites": [["Ag", "8b", 0.1513, 0.165, 0], ["Ge", "4a", 0, 0.3503, 0.4902], ["Te", "8b", 0.1616, 0.1884, 0.3897], ["Se", "4a", 0, 0.3504, 0.851]], "relaxed_in": "r²SCAN+rVV10", "starting_structure": "a calculated one from the Alexandria database"}, "ground_state": {"method": "r²SCAN+rVV10", "program": "dft", "energy_above_hull_meV_per_atom": 44, "magnetic_order": "none"}, "notes_on_the_results": {"notes": ["With so small a gap the electrons are smeared by 0.15 eV, as a metal's are, which can put some of them across it.", "The zone's boundary is listed only where a wave doubles the cell. The softest mode there has 55% of its kinetic energy on Ag, 31% on Te and 12% on Se. Ag moves furthest.", "A mode at Γ or on the zone's boundary is too soft, beside the calculation's noise, to be sure of its frequency or that it's real, so the displacements are unsettled and may be far off, and the sums at 50 to 200 K are less sure than the rest."]}, "run_times": {"this_property": ["r²SCAN+rVV10 single point, 116 runs: from 27 s (12 atoms, 6×6×6 k-mesh) to 6.6 min (24 atoms, 240 k-points) on 16 vCPUs (AMD EPYC), summing to 4.0 h.", "phonopy, phonon spectrum and thermal properties from given force constants (12 atoms): 2 s on 4 vCPUs (Intel Xeon).", "phonopy, phonon density of states from given force constants (12 atoms): 1 s on 4 vCPUs (Intel Xeon).", "phonopy, phonon dispersion from given force constants (12 atoms): 1 s on 4 vCPUs (Intel Xeon).", "Together these used 63 vCPU-hours."]}}